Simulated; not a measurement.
{"formula": "Na2CuHgF6", "space_group": "P2_1/c", "property": "altermagnetism and spin splitting", "method": {"name": "r²SCAN+U (U = 3 eV on Cu)", "program": "dft", "known_error": "Its classing of a given order agreed with a second analysis for all 137 antiferromagnets in our tests, so it is as sure as the calculated order and structure."}, "notes": ["These values belong to the calculated collinear order, which may well not be the real one, and another order would have others.", "In the calculated order, spins are opposed in half of the Cu–Cu pairs at 5.58 Å and in all at 5.66 Å. The real crystal's pattern can be another.", "The values leave out spin–orbit coupling.", "The remaining notes are on the crystal's structure and ground state.", "In our tests on five chlorides and bromides, the gap in r²SCAN with a U was up to 1.5 eV too narrow. We have tested no fluoride, whose gap may be several eV too narrow.", "r²SCAN+U can choose the wrong magnetic order, or give one to a crystal that really has none."], "caution": "The crystal's structure or ground state is in some doubt; see the notes after the results.", "structure": {"cell": {"a": 5.661, "b": 5.724, "c": 9.574, "beta": 120.61}, "sites": [["Na", "4e", 0.202, 0.066, 0.7271], ["Cu", "2a", 0, 0, 0], ["Hg", "2d", 0.5, 0, 0.5], ["F", "4e", 0.0942, 0.2122, 0.4406], ["F", "4e", 0.1828, 0.6705, 0.4111], ["F", "4e", 0.4055, 0.0741, 0.2585]], "relaxed_in": "r²SCAN+U (U = 3 eV on Cu)", "starting_structure": "a calculated one from the Alexandria database"}, "values": {"is_altermagnet": false, "largest_spin_moment_within_a_sphere_μB": 0.79, "best_other_order_less_best_altermagnet_meV_per_magnetic_atom": -0.6}, "ground_state": {"method": "r²SCAN+U", "program": "dft", "energy_above_hull_meV_per_atom": 29, "magnetic_order": "antiferromagnetic", "kind_of_order_is_decided_in_this_method": false}, "notes_on_the_results": {"notes": ["It isn't an altermagnet, since a translation takes one spin's atoms to the other's, which makes the two spins' bands the same at every k-point. Of the orders that were searched, the best altermagnet lies 0.6 meV per Cu higher. That compares the best order of each sort on the structure and k-points of the search's rougher runs, and so leaves out what each gains by relaxing.", "The remaining notes are on the crystal's structure and ground state.", "The magnetic order is undecided, since the lowest states are too close to rank with confidence."]}}